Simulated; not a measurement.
{"formula": "Cs2SnICl3", "space_group": "I4mm", "property": "spin–orbit splittings at the band edges", "method": {"name": "r²SCAN with spin–orbit coupling", "program": "dft", "known_error": "In our tests on 11 semiconductors with no atom heavier than tellurium, r²SCAN's split-off energies were typically 5% under the measured ones (in Carrier and Wei, arXiv:cond-mat/0403409), while its gaps are usually too narrow, and its spin splittings have had only one test against measurement (Sakano et al., arXiv:1205.3005)."}, "notes": ["The bands, and so the gap, were made self-consistent with spin–orbit coupling, with no atom moved.", "Coordinates of k are in the reciprocal axes of the conventional cell.", "The remaining notes are on the crystal's structure and ground state.", "The gap of a halide in r²SCAN+rVV10 is typically 25 to 35% too narrow, by our tests.", "With spin–orbit coupling a gap in r²SCAN+rVV10 is usually too narrow, so it needn't be nearer the real one than the gap without."], "structure": {"cell": {"a": 5.536, "c": 18.165}, "sites": [["Cs", "2a", 0, 0, 0], ["Cs", "2a", 0, 0, 0.2682], ["Sn", "2a", 0, 0, 0.6188], ["I", "2a", 0, 0, 0.7988], ["Cl", "2a", 0, 0, 0.4703], ["Cl", "4b", 0, 0.5, 0.1243]], "relaxed_in": "r²SCAN+rVV10", "starting_structure": "a calculated one from the Open Quantum Materials Database"}, "values": {"r²SCAN_gap_without_the_coupling_eV": 1.67, "r²SCAN_gap_with_the_coupling_eV": 1.5, "valence_top_at": "zone-boundary point k = (0.5, 0.5, 0)", "conduction_bottom_at": "zone-boundary point k = (0.5, 0.5, 0)", "valence_spin_splitting_meV": 0, "valence_spin_splitting_coefficient_α_eV_Å": 0.07, "conduction_spin_splitting_meV": 0, "conduction_spin_splitting_coefficient_α_eV_Å": "under 0.05"}, "ground_state": {"method": "r²SCAN+rVV10", "program": "dft", "energy_above_hull_meV_per_atom": 22, "magnetic_order": "none"}, "notes_on_the_results": {"notes": ["Without the coupling, neither edge is a threefold level that lies clear of the other bands, so no split-off energy is given.", "Spins at the valence edge: the band's two branches lie within 1 meV of each other. Near the zone-boundary point k = (0.5, 0.5, 0) they part by 2αk, with a linear coefficient α of 0.07 eV Å across [0 0 1] and next to nothing along it. The spins circle round the point at right angles to k, in Rashba's pattern. Their component along any one axis makes up at most 55% of their squared length, with each direction of k weighted by its splitting squared. The points that are equivalent to it, or nearly, have other axes, and over them all the share is 50%. Rashba's pattern makes up 100% of the spins' squared length, with the same weights.", "Spins at the conduction edge: the band's two branches lie within 1 meV of each other. Near the zone-boundary point k = (0.5, 0.5, 0) they have no splitting that is linear in k, or one with a coefficient under 0.05 eV Å. The fit gives about 0.043, which is too small to be resolved here."]}, "run_times": {"this_property": ["r²SCAN single point, 2 runs (7 atoms): 9 s (32 k-points) and 11 s (147 k-points) on 4 vCPUs.", "r²SCAN single point with band energies, 2 runs (7 atoms, 32 k-points): 10 s (bands at 16 k-points) and 13 s (bands at 51 k-points) on 4 vCPUs (Intel Xeon).", "r²SCAN+SOC single point with band energies (7 atoms, 32 k-points, with a search for the band edges over many further k-points): 23 s on 16 vCPUs (AMD EPYC).", "Together these used 9.0 vCPU-minutes."]}}